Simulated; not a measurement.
{"formula": "La2HfRh4As3", "space_group": "P-4m2", "property": "electric field gradients and quadrupole couplings", "method": {"name": "r²SCAN", "program": "dft", "known_error": "In our tests on 74 crystals, 83 quadrupole couplings of various elements lay typically 10% from the measured ones, and within 25% four times in five, though small ones can be far off."}, "notes": ["The gradients are for atoms at rest. Vzz is the tensor's principal value of largest size. A coupling is the size of eQVzz/h, for the isotope's tabulated quadrupole moment Q (Stone, IAEA, INDC(NDS)-0833, 2021). A site's number counts its element's sites in the structure's order.", "Spin–orbit coupling is left out, which can move the gradients at and beside Hf. In our tests it moved some heavy elements' by next to nothing, and Bi's in Bi₂Se₃ by over half."], "caution": "Some of these results are doubtful; see the notes after them.", "values": {"sites": {"La": {"Vzz_1e21_V_per_m2": 2.93, "asymmetry": 0.73, "isotope": "139La", "quadrupole_coupling_size_MHz": 14.6, "highest_NQR_line_MHz": 2.95}, "Hf": {"Vzz_1e21_V_per_m2": 10.5, "asymmetry": 0.0, "isotope": "177Hf", "quadrupole_coupling_size_MHz": 859, "highest_NQR_line_MHz": 184}, "Rh1": {"Vzz_1e21_V_per_m2": -6.26, "asymmetry": 0.0}, "Rh2": {"Vzz_1e21_V_per_m2": -3.53, "asymmetry": 0.0}, "Rh3": {"Vzz_1e21_V_per_m2": 16.2, "asymmetry": 0.13}, "As1": {"Vzz_1e21_V_per_m2": 3.96, "asymmetry": 0.0, "Vzz_axis": "along c", "isotope": "75As", "quadrupole_coupling_size_MHz": 29.8, "highest_NQR_line_MHz": 14.9}, "As2": {"Vzz_1e21_V_per_m2": -2.53, "asymmetry": 0.04, "Vzz_axis": "along c (towards a neighbouring Rh)", "isotope": "75As", "quadrupole_coupling_size_MHz": 19.0, "highest_NQR_line_MHz": 9.53}}}, "structure": {"cell": {"a": 4.159, "c": 11.043}, "sites": [["La", "2g", 0, 0.5, 0.269], ["Hf", "1a", 0, 0, 0], ["Rh", "1c", 0.5, 0.5, 0.5], ["Rh", "1d", 0, 0, 0.5], ["Rh", "2g", 0, 0.5, 0.8576], ["As", "1b", 0.5, 0.5, 0], ["As", "2g", 0, 0.5, 0.6318]], "relaxed_in": "r²SCAN", "starting_structure": "a calculated one from the Alexandria database"}, "ground_state": {"method": "r²SCAN", "program": "dft", "energy_above_hull_meV_per_atom": 138, "magnetic_order": "none"}, "notes_on_the_results": {"notes": ["By Löwdin's projections, As1's p orbital along the axis of Vzz holds 1.22 electrons, and the two across it 1.27 each on average; As2's p orbital along the axis of Vzz holds 1.23 electrons, and the two across it 1.18 each on average. These counts move charge from anions to cations, so they compare only between sites with like neighbours, and to about 0.03 electron. In our tests an imbalance of under 0.2 electron followed the gradient poorly.", "At La, Hf, Rh1, Rh2 and Rh3, a coarser mesh of k-points may change the gradient by up to a quarter, or by 0.04 × 10²¹ V/m² where it is small."]}, "run_times": {"this_property": ["r²SCAN single point with electric field gradients (10 atoms, 1,960 k-points): 54 s on 16 vCPUs (Intel Xeon).", "r²SCAN single point with electric field gradients (10 atoms, 968 k-points): 90 s on 4 vCPUs (Intel Xeon).", "r²SCAN single point (10 atoms, 432 k-points): 76 s on 4 vCPUs (Intel Xeon).", "Together these used 25 vCPU-minutes."]}}